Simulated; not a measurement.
{"series": "On GaF₃(01-12) at its fivefold site, one Ga atom takes 1 of an anionic ligand in exchange for the surface's halide", "what_changes": "the ligand", "about": "These values are gathered from the members' own records, and the series may have further members that aren't given here. A pair of members is compared in the methods that have both. The methods disagree on it if two put it in opposite orders, each by more than any stated margin, and it's otherwise too close to tell if one is within that margin. Signs are counted likewise. A percentage is null where the mean size is within the margin. Agreement between methods doesn't show that they're right.", "quantities": [{"quantity": "the energy to take up the last ligand from its acid, in eV", "methods_and_checks": ["A model of a step in thermal atomic layer etching. Materials and reagents are varied systematically, so this pair needn't be a known or workable etch. Each value is the energy of its equation's right side less the left, so a large positive one is a very unfavourable step. What isn't in square brackets is a gas. Each gas is the one written molecule, though some would condense or form dimers, as those of Al and Ga do strongly. Plane-wave PAW DFT, with no zero-point terms. Learned potentials proposed the structures, r²SCAN+rVV10 converged them, and any other method is a single point on those. RPBE has no dispersion term, so can put a state that dispersion binds, as it does a large adsorbed molecule, far too high. This sort missed our check against the temperatures at which chlorosilanes and TiCl₄ begin to etch fluoride powders, which tests only an order. Over 17 cases, the energy of an atom's whole removal from one flat face in r²SCAN+rVV10 put 28 of 38 like pairs (74%) in the measured order, where the mark was 75% and chance gives 50%. Those cases rest on seven slabs, and no other ligand or sort of surface was tested. With two or more ligands on the atom, one search alone can miss a far lower form. "], "members": [{"member": "Br", "note": "[surface] + HBr → [Ga with 1 Br] + HF.", "r²SCAN+rVV10": -0.24, "HSE06-D3(BJ)": -0.32, "rev-vdW-DF2": -0.26, "RPBE": 0.02, "ωB97M-V": -0.26}, {"member": "CF₃COO", "note": "[surface] + CF₃COOH → [Ga with 1 CF₃COO] + HF.", "r²SCAN+rVV10": -1.07, "HSE06-D3(BJ)": -0.98, "rev-vdW-DF2": -0.87, "RPBE": -0.31, "ωB97M-V": -1.07}, {"member": "CH₃", "note": "[surface] + CH₄ → [Ga with 1 CH₃] + HF. By a learned potential, the surface with 1 CH₃ on its Ga atom and 1 F fewer is metastable by about 0.9 eV.", "r²SCAN+rVV10": 1.58, "HSE06-D3(BJ)": 1.54, "rev-vdW-DF2": 1.39, "RPBE": 1.68, "ωB97M-V": 1.49}, {"member": "Cl", "note": "[surface] + HCl → [Ga with 1 Cl] + HF. By a learned potential, the surface with 1 Cl on its Ga atom and 1 F fewer is metastable by about 0.2 eV.", "r²SCAN+rVV10": -0.05, "HSE06-D3(BJ)": -0.1, "rev-vdW-DF2": -0.07, "RPBE": 0.17, "ωB97M-V": -0.08}, {"member": "C₂H₅", "note": "[surface] + C₂H₆ → [Ga with 1 C₂H₅] + HF. By a learned potential, the surface with 1 C₂H₅ on its Ga atom and 1 F fewer is metastable by about 0.9 eV.", "r²SCAN+rVV10": 1.41, "HSE06-D3(BJ)": 1.38, "rev-vdW-DF2": 1.28, "RPBE": 1.79, "ωB97M-V": 1.37}, {"member": "H", "note": "[surface] + H₂ → [Ga with 1 H] + HF. By a learned potential, the surface with 1 H on its Ga atom and 1 F fewer is metastable by about 2.8 eV.", "r²SCAN+rVV10": 1.38, "HSE06-D3(BJ)": 1.12, "rev-vdW-DF2": 1.1, "RPBE": 0.85, "ωB97M-V": 1.29}, {"member": "HCOO", "note": "[surface] + HCOOH → [Ga with 1 HCOO] + HF.", "r²SCAN+rVV10": -1.15, "HSE06-D3(BJ)": -1.06, "rev-vdW-DF2": -0.96, "RPBE": -0.45, "ωB97M-V": -1.15}, {"member": "I", "note": "[surface] + HI → [Ga with 1 I] + HF.", "r²SCAN+rVV10": -0.36, "HSE06-D3(BJ)": -0.49, "rev-vdW-DF2": -0.4, "RPBE": -0.06, "ωB97M-V": -0.36}, {"member": "Me₂amd", "note": "[surface] + H(Me₂amd) → [Ga with 1 Me₂amd] + HF. Me₂amd is N,N'-dimethylacetamidinate.", "r²SCAN+rVV10": -1.57, "HSE06-D3(BJ)": -1.48, "rev-vdW-DF2": -1.42, "RPBE": -0.29, "ωB97M-V": -1.61}, {"member": "NH₂", "note": "[surface] + NH₃ → [Ga with 1 NH₂] + HF.", "r²SCAN+rVV10": -0.37, "HSE06-D3(BJ)": -0.49, "rev-vdW-DF2": -0.48, "RPBE": -0.26, "ωB97M-V": -0.42}, {"member": "NMe₂", "note": "[surface] + HNMe₂ → [Ga with 1 NMe₂] + HF. NMe₂ is dimethylamide.", "r²SCAN+rVV10": 0.2, "HSE06-D3(BJ)": 0.25, "rev-vdW-DF2": 0.15, "RPBE": 0.94, "ωB97M-V": 0.15}, {"member": "OCH₃", "note": "[surface] + CH₃OH → [Ga with 1 OCH₃] + HF.", "r²SCAN+rVV10": -0.22, "HSE06-D3(BJ)": -0.24, "rev-vdW-DF2": -0.28, "RPBE": 0.07, "ωB97M-V": -0.28}, {"member": "OH", "note": "[surface] + H₂O → [Ga with 1 OH] + HF.", "r²SCAN+rVV10": -0.28, "HSE06-D3(BJ)": -0.33, "rev-vdW-DF2": -0.33, "RPBE": -0.17, "ωB97M-V": -0.32}, {"member": "OiPr", "note": "[surface] + iPrOH → [Ga with 1 OiPr] + HF. OiPr is isopropoxide.", "r²SCAN+rVV10": -0.53, "HSE06-D3(BJ)": -0.47, "rev-vdW-DF2": -0.48, "RPBE": 0.32, "ωB97M-V": -0.57}, {"member": "SCH₃", "note": "[surface] + CH₃SH → [Ga with 1 SCH₃] + HF.", "r²SCAN+rVV10": -0.38, "HSE06-D3(BJ)": -0.45, "rev-vdW-DF2": -0.46, "RPBE": 0.03, "ωB97M-V": -0.37}, {"member": "acac", "note": "[surface] + Hacac → [Ga with 1 acac] + HF. acac is acetylacetonate.", "r²SCAN+rVV10": -1.24, "HSE06-D3(BJ)": -1.16, "rev-vdW-DF2": -1.01, "RPBE": -0.17, "ωB97M-V": -1.33}, {"member": "acnac", "note": "[surface] + Hacnac → [Ga with 1 acnac] + HF. With 1 acnac, 1 of the surface's own F has gone to a new site, and that state's energy includes this, on which the methods can differ much. acnac is 4-iminopent-2-en-2-olate.", "r²SCAN+rVV10": -1.43, "HSE06-D3(BJ)": -1.3, "rev-vdW-DF2": -1.22, "RPBE": -0.04, "ωB97M-V": -1.47}, {"member": "dmae", "note": "[surface] + Hdmae → [Ga with 1 dmae] + HF. With 1 dmae, 1 of the surface's own F has gone to a new site, and that state's energy includes this, on which the methods can differ much. dmae is 2-dimethylaminoethoxide.", "r²SCAN+rVV10": -1.85, "HSE06-D3(BJ)": -1.71, "rev-vdW-DF2": -1.68, "RPBE": -0.42, "ωB97M-V": -1.91}, {"member": "hfac", "note": "[surface] + Hhfac → [Ga with 1 hfac] + HF. hfac is hexafluoroacetylacetonate.", "r²SCAN+rVV10": -1.05, "HSE06-D3(BJ)": -0.7, "rev-vdW-DF2": -0.6, "RPBE": 0.67, "ωB97M-V": -1.02}, {"member": "tfac", "note": "[surface] + Htfac → [Ga with 1 tfac] + HF. tfac is trifluoroacetylacetonate.", "r²SCAN+rVV10": -1.23, "HSE06-D3(BJ)": -0.96, "rev-vdW-DF2": -0.81, "RPBE": 0.42, "ωB97M-V": -1.26}], "agreement": {"margin": 0.03, "all methods but RPBE": {"on_each_member's_sign": {"agree": 20, "disagree": 0}, "on_each_pair's_order": {"agree": 177, "disagree": 3, "too_close_to_tell": 10}}, "all methods": {"on_each_member's_sign": {"agree": 13, "disagree": 5, "too_close_to_tell": 2}, "on_each_pair's_order": {"agree": 138, "disagree": 39, "too_close_to_tell": 13}}, "HSE06-D3(BJ) against r²SCAN+rVV10": {"on_each_member's_sign": {"agree": 20, "disagree": 0}, "on_each_pair's_order": {"agree": 177, "disagree": 1, "too_close_to_tell": 12}, "mean_difference": 0.025, "mean_absolute_difference_as_percent_of_the_mean_size": 12.5, "mean_absolute_difference_in_changes_between_members_as_percent_of_their_mean_size": 14.4}, "rev-vdW-DF2 against r²SCAN+rVV10": {"on_each_member's_sign": {"agree": 20, "disagree": 0}, "on_each_pair's_order": {"agree": 179, "disagree": 2, "too_close_to_tell": 9}, "mean_difference": 0.052, "mean_absolute_difference_as_percent_of_the_mean_size": 17.6, "mean_absolute_difference_in_changes_between_members_as_percent_of_their_mean_size": 20.1}, "ωB97M-V against r²SCAN+rVV10": {"on_each_member's_sign": {"agree": 20, "disagree": 0}, "on_each_pair's_order": {"agree": 183, "disagree": 0, "too_close_to_tell": 7}, "mean_difference": -0.0365, "mean_absolute_difference_as_percent_of_the_mean_size": 4.6, "mean_absolute_difference_in_changes_between_members_as_percent_of_their_mean_size": 3.5}, "RPBE against r²SCAN+rVV10": {"on_each_member's_sign": {"agree": 13, "disagree": 5, "too_close_to_tell": 2}, "on_each_pair's_order": {"agree": 139, "disagree": 38, "too_close_to_tell": 13}, "mean_difference": 0.662, "mean_absolute_difference_as_percent_of_the_mean_size": 81.3, "mean_absolute_difference_in_changes_between_members_as_percent_of_their_mean_size": 63.4}}}, {"quantity": "the energy for the atom to leave with its ligands, in eV", "methods_and_checks": ["A model of a step in thermal atomic layer etching. Materials and reagents are varied systematically, so this pair needn't be a known or workable etch. Each value is the energy of its equation's right side less the left, so a large positive one is a very unfavourable step. What isn't in square brackets is a gas. Each gas is the one written molecule, though some would condense or form dimers, as those of Al and Ga do strongly. Plane-wave PAW DFT, with no zero-point terms. Learned potentials proposed the structures, r²SCAN+rVV10 converged them, and any other method is a single point on those. RPBE has no dispersion term, so can put a state that dispersion binds, as it does a large adsorbed molecule, far too high. This sort missed our check against the temperatures at which chlorosilanes and TiCl₄ begin to etch fluoride powders, which tests only an order. Over 17 cases, the energy of an atom's whole removal from one flat face in r²SCAN+rVV10 put 28 of 38 like pairs (74%) in the measured order, where the mark was 75% and chance gives 50%. Those cases rest on seven slabs, and no other ligand or sort of surface was tested. With two or more ligands on the atom, one search alone can miss a far lower form. "], "members": [{"member": "Br", "note": "[Ga with 1 Br] → [vacancy] + GaF₂Br. In r²SCAN+rVV10 the vacancy can heal by 1.1 eV.", "r²SCAN+rVV10": 4.43, "HSE06-D3(BJ)": 3.92, "rev-vdW-DF2": 3.44, "RPBE": 1.71, "ωB97M-V": 4.23}, {"member": "CF₃COO", "note": "[Ga with 1 CF₃COO] → [vacancy] + GaF₂(CF₃COO). In r²SCAN+rVV10 the vacancy can heal by 1.1 eV.", "r²SCAN+rVV10": 5.48, "HSE06-D3(BJ)": 4.9, "rev-vdW-DF2": 4.34, "RPBE": 2.43, "ωB97M-V": 5.31}, {"member": "CH₃", "note": "[Ga with 1 CH₃] → [vacancy] + GaF₂(CH₃). By a learned potential, the surface with 1 CH₃ on its Ga atom and 1 F fewer is metastable by about 0.9 eV. In r²SCAN+rVV10 the vacancy can heal by 1.1 eV.", "r²SCAN+rVV10": 3.73, "HSE06-D3(BJ)": 3.14, "rev-vdW-DF2": 2.81, "RPBE": 1.1, "ωB97M-V": 3.54}, {"member": "Cl", "note": "[Ga with 1 Cl] → [vacancy] + GaF₂Cl. By a learned potential, the surface with 1 Cl on its Ga atom and 1 F fewer is metastable by about 0.2 eV. In r²SCAN+rVV10 the vacancy can heal by 1.1 eV.", "r²SCAN+rVV10": 4.39, "HSE06-D3(BJ)": 3.86, "rev-vdW-DF2": 3.4, "RPBE": 1.72, "ωB97M-V": 4.2}, {"member": "C₂H₅", "note": "[Ga with 1 C₂H₅] → [vacancy] + GaF₂(C₂H₅). By a learned potential, the surface with 1 C₂H₅ on its Ga atom and 1 F fewer is metastable by about 0.9 eV. In r²SCAN+rVV10 the vacancy can heal by 1.1 eV.", "r²SCAN+rVV10": 3.94, "HSE06-D3(BJ)": 3.35, "rev-vdW-DF2": 2.94, "RPBE": 1.05, "ωB97M-V": 3.71}, {"member": "H", "note": "[Ga with 1 H] → [vacancy] + GaHF₂. By a learned potential, the surface with 1 H on its Ga atom and 1 F fewer is metastable by about 2.8 eV. In r²SCAN+rVV10 the vacancy can heal by 1.1 eV.", "r²SCAN+rVV10": 3.69, "HSE06-D3(BJ)": 3.3, "rev-vdW-DF2": 2.89, "RPBE": 1.65, "ωB97M-V": 3.47}, {"member": "HCOO", "note": "[Ga with 1 HCOO] → [vacancy] + GaF₂(HCOO). In r²SCAN+rVV10 the vacancy can heal by 1.1 eV.", "r²SCAN+rVV10": 5.43, "HSE06-D3(BJ)": 4.85, "rev-vdW-DF2": 4.31, "RPBE": 2.47, "ωB97M-V": 5.25}, {"member": "I", "note": "[Ga with 1 I] → [vacancy] + GaF₂I. In r²SCAN+rVV10 the vacancy can heal by 1.1 eV.", "r²SCAN+rVV10": 4.47, "HSE06-D3(BJ)": 4.0, "rev-vdW-DF2": 3.5, "RPBE": 1.71, "ωB97M-V": 4.27}, {"member": "Me₂amd", "note": "[Ga with 1 Me₂amd] → [vacancy] + GaF₂(Me₂amd). In r²SCAN+rVV10 the vacancy can heal by 1.1 eV.", "r²SCAN+rVV10": 5.58, "HSE06-D3(BJ)": 4.94, "rev-vdW-DF2": 4.48, "RPBE": 2.07, "ωB97M-V": 5.44}, {"member": "NH₂", "note": "[Ga with 1 NH₂] → [vacancy] + GaF₂(NH₂). In r²SCAN+rVV10 the vacancy can heal by 1.1 eV.", "r²SCAN+rVV10": 5.39, "HSE06-D3(BJ)": 4.92, "rev-vdW-DF2": 4.44, "RPBE": 2.83, "ωB97M-V": 5.19}, {"member": "NMe₂", "note": "[Ga with 1 NMe₂] → [vacancy] + GaF₂(NMe₂). In r²SCAN+rVV10 the vacancy can heal by 1.1 eV.", "r²SCAN+rVV10": 4.79, "HSE06-D3(BJ)": 4.18, "rev-vdW-DF2": 3.77, "RPBE": 1.67, "ωB97M-V": 4.61}, {"member": "OCH₃", "note": "[Ga with 1 OCH₃] → [vacancy] + GaF₂(OCH₃). In r²SCAN+rVV10 the vacancy can heal by 1.1 eV.", "r²SCAN+rVV10": 5.19, "HSE06-D3(BJ)": 4.67, "rev-vdW-DF2": 4.18, "RPBE": 2.46, "ωB97M-V": 5.03}, {"member": "OH", "note": "[Ga with 1 OH] → [vacancy] + GaF₂(OH). In r²SCAN+rVV10 the vacancy can heal by 1.1 eV.", "r²SCAN+rVV10": 5.21, "HSE06-D3(BJ)": 4.71, "rev-vdW-DF2": 4.21, "RPBE": 2.63, "ωB97M-V": 5.02}, {"member": "OiPr", "note": "[Ga with 1 OiPr] → [vacancy] + GaF₂(OiPr). In r²SCAN+rVV10 the vacancy can heal by 1.1 eV.", "r²SCAN+rVV10": 5.4, "HSE06-D3(BJ)": 4.82, "rev-vdW-DF2": 4.31, "RPBE": 2.2, "ωB97M-V": 5.25}, {"member": "SCH₃", "note": "[Ga with 1 SCH₃] → [vacancy] + GaF₂(SCH₃). In r²SCAN+rVV10 the vacancy can heal by 1.1 eV.", "r²SCAN+rVV10": 4.84, "HSE06-D3(BJ)": 4.33, "rev-vdW-DF2": 3.87, "RPBE": 1.97, "ωB97M-V": 4.63}, {"member": "acac", "note": "[Ga with 1 acac] → [vacancy] + GaF₂(acac). In r²SCAN+rVV10 the vacancy can heal by 1.1 eV.", "r²SCAN+rVV10": 4.9, "HSE06-D3(BJ)": 4.32, "rev-vdW-DF2": 3.83, "RPBE": 1.72, "ωB97M-V": 4.76}, {"member": "acnac", "note": "[Ga with 1 acnac] → [vacancy] + GaF₂(acnac). With 1 acnac, 1 of the surface's own F has gone to a new site, and that state's energy includes this, on which the methods can differ much. In r²SCAN+rVV10 the vacancy can heal by 1.1 eV.", "r²SCAN+rVV10": 5.02, "HSE06-D3(BJ)": 4.38, "rev-vdW-DF2": 3.96, "ωB97M-V": 4.86}, {"member": "dmae", "note": "[Ga with 1 dmae] → [vacancy] + GaF₂(dmae). With 1 dmae, 1 of the surface's own F has gone to a new site, and that state's energy includes this, on which the methods can differ much. In r²SCAN+rVV10 the vacancy can heal by 1.1 eV.", "r²SCAN+rVV10": 5.51, "HSE06-D3(BJ)": 4.92, "rev-vdW-DF2": 4.46, "RPBE": 2.07, "ωB97M-V": 5.39}, {"member": "hfac", "note": "[Ga with 1 hfac] → [vacancy] + GaF₂(hfac). In r²SCAN+rVV10 the vacancy can heal by 1.1 eV.", "r²SCAN+rVV10": 4.95, "HSE06-D3(BJ)": 4.11, "rev-vdW-DF2": 3.65, "RPBE": 1.11, "ωB97M-V": 4.72}, {"member": "tfac", "note": "[Ga with 1 tfac] → [vacancy] + GaF₂(tfac). In r²SCAN+rVV10 the vacancy can heal by 1.1 eV.", "r²SCAN+rVV10": 5.06, "HSE06-D3(BJ)": 4.28, "rev-vdW-DF2": 3.79, "RPBE": 1.29, "ωB97M-V": 4.85}]}, {"quantity": "the energy of the whole removal from this site, in eV", "methods_and_checks": ["A model of a step in thermal atomic layer etching. Materials and reagents are varied systematically, so this pair needn't be a known or workable etch. Each value is the energy of its equation's right side less the left, so a large positive one is a very unfavourable step. What isn't in square brackets is a gas. Each gas is the one written molecule, though some would condense or form dimers, as those of Al and Ga do strongly. Plane-wave PAW DFT, with no zero-point terms. Learned potentials proposed the structures, r²SCAN+rVV10 converged them, and any other method is a single point on those. RPBE has no dispersion term, so can put a state that dispersion binds, as it does a large adsorbed molecule, far too high. This sort missed our check against the temperatures at which chlorosilanes and TiCl₄ begin to etch fluoride powders, which tests only an order. Over 17 cases, the energy of an atom's whole removal from one flat face in r²SCAN+rVV10 put 28 of 38 like pairs (74%) in the measured order, where the mark was 75% and chance gives 50%. Those cases rest on seven slabs, and no other ligand or sort of surface was tested. With two or more ligands on the atom, one search alone can miss a far lower form. "], "members": [{"member": "Br", "note": "[surface] + HBr → [vacancy] + GaF₂Br + HF. In r²SCAN+rVV10 the vacancy can heal by 1.1 eV.", "r²SCAN+rVV10": 4.19, "HSE06-D3(BJ)": 3.6, "rev-vdW-DF2": 3.18, "RPBE": 1.73, "ωB97M-V": 3.97}, {"member": "CF₃COO", "note": "[surface] + CF₃COOH → [vacancy] + GaF₂(CF₃COO) + HF. In r²SCAN+rVV10 the vacancy can heal by 1.1 eV.", "r²SCAN+rVV10": 4.41, "HSE06-D3(BJ)": 3.92, "rev-vdW-DF2": 3.47, "RPBE": 2.13, "ωB97M-V": 4.23}, {"member": "CH₃", "note": "[surface] + CH₄ → [vacancy] + GaF₂(CH₃) + HF. In r²SCAN+rVV10 the vacancy can heal by 1.1 eV.", "r²SCAN+rVV10": 5.31, "HSE06-D3(BJ)": 4.69, "rev-vdW-DF2": 4.2, "RPBE": 2.78, "ωB97M-V": 5.03}, {"member": "Cl", "note": "[surface] + HCl → [vacancy] + GaF₂Cl + HF. In r²SCAN+rVV10 the vacancy can heal by 1.1 eV.", "r²SCAN+rVV10": 4.34, "HSE06-D3(BJ)": 3.76, "rev-vdW-DF2": 3.33, "RPBE": 1.89, "ωB97M-V": 4.12}, {"member": "C₂H₅", "note": "[surface] + C₂H₆ → [vacancy] + GaF₂(C₂H₅) + HF. In r²SCAN+rVV10 the vacancy can heal by 1.1 eV.", "r²SCAN+rVV10": 5.35, "HSE06-D3(BJ)": 4.73, "rev-vdW-DF2": 4.23, "RPBE": 2.83, "ωB97M-V": 5.08}, {"member": "H", "note": "[surface] + H₂ → [vacancy] + GaHF₂ + HF. In r²SCAN+rVV10 the vacancy can heal by 1.1 eV.", "r²SCAN+rVV10": 5.07, "HSE06-D3(BJ)": 4.42, "rev-vdW-DF2": 3.99, "RPBE": 2.5, "ωB97M-V": 4.76}, {"member": "HCOO", "note": "[surface] + HCOOH → [vacancy] + GaF₂(HCOO) + HF. In r²SCAN+rVV10 the vacancy can heal by 1.1 eV.", "r²SCAN+rVV10": 4.29, "HSE06-D3(BJ)": 3.8, "rev-vdW-DF2": 3.35, "RPBE": 2.02, "ωB97M-V": 4.1}, {"member": "I", "note": "[surface] + HI → [vacancy] + GaF₂I + HF. In r²SCAN+rVV10 the vacancy can heal by 1.1 eV.", "r²SCAN+rVV10": 4.11, "HSE06-D3(BJ)": 3.51, "rev-vdW-DF2": 3.1, "RPBE": 1.64, "ωB97M-V": 3.9}, {"member": "Me₂amd", "note": "[surface] + H(Me₂amd) → [vacancy] + GaF₂(Me₂amd) + HF. In r²SCAN+rVV10 the vacancy can heal by 1.1 eV.", "r²SCAN+rVV10": 4.02, "HSE06-D3(BJ)": 3.46, "rev-vdW-DF2": 3.06, "RPBE": 1.77, "ωB97M-V": 3.82}, {"member": "NH₂", "note": "[surface] + NH₃ → [vacancy] + GaF₂(NH₂) + HF. In r²SCAN+rVV10 the vacancy can heal by 1.1 eV.", "r²SCAN+rVV10": 5.02, "HSE06-D3(BJ)": 4.43, "rev-vdW-DF2": 3.96, "RPBE": 2.57, "ωB97M-V": 4.76}, {"member": "NMe₂", "note": "[surface] + HNMe₂ → [vacancy] + GaF₂(NMe₂) + HF. In r²SCAN+rVV10 the vacancy can heal by 1.1 eV.", "r²SCAN+rVV10": 4.99, "HSE06-D3(BJ)": 4.42, "rev-vdW-DF2": 3.92, "RPBE": 2.6, "ωB97M-V": 4.76}, {"member": "OCH₃", "note": "[surface] + CH₃OH → [vacancy] + GaF₂(OCH₃) + HF. In r²SCAN+rVV10 the vacancy can heal by 1.1 eV.", "r²SCAN+rVV10": 4.96, "HSE06-D3(BJ)": 4.43, "rev-vdW-DF2": 3.91, "RPBE": 2.53, "ωB97M-V": 4.75}, {"member": "OH", "note": "[surface] + H₂O → [vacancy] + GaF₂(OH) + HF. In r²SCAN+rVV10 the vacancy can heal by 1.1 eV.", "r²SCAN+rVV10": 4.93, "HSE06-D3(BJ)": 4.38, "rev-vdW-DF2": 3.88, "RPBE": 2.46, "ωB97M-V": 4.71}, {"member": "OiPr", "note": "[surface] + iPrOH → [vacancy] + GaF₂(OiPr) + HF. In r²SCAN+rVV10 the vacancy can heal by 1.1 eV.", "r²SCAN+rVV10": 4.87, "HSE06-D3(BJ)": 4.36, "rev-vdW-DF2": 3.84, "RPBE": 2.52, "ωB97M-V": 4.68}, {"member": "SCH₃", "note": "[surface] + CH₃SH → [vacancy] + GaF₂(SCH₃) + HF. In r²SCAN+rVV10 the vacancy can heal by 1.1 eV.", "r²SCAN+rVV10": 4.45, "HSE06-D3(BJ)": 3.88, "rev-vdW-DF2": 3.41, "RPBE": 2.01, "ωB97M-V": 4.26}, {"member": "acac", "note": "[surface] + Hacac → [vacancy] + GaF₂(acac) + HF. In r²SCAN+rVV10 the vacancy can heal by 1.1 eV.", "r²SCAN+rVV10": 3.66, "HSE06-D3(BJ)": 3.16, "rev-vdW-DF2": 2.82, "RPBE": 1.55, "ωB97M-V": 3.44}, {"member": "acnac", "note": "[surface] + Hacnac → [vacancy] + GaF₂(acnac) + HF. In r²SCAN+rVV10 the vacancy can heal by 1.1 eV.", "r²SCAN+rVV10": 3.6, "HSE06-D3(BJ)": 3.08, "rev-vdW-DF2": 2.74, "RPBE": 1.49, "ωB97M-V": 3.39}, {"member": "dmae", "note": "[surface] + Hdmae → [vacancy] + GaF₂(dmae) + HF. In r²SCAN+rVV10 the vacancy can heal by 1.1 eV.", "r²SCAN+rVV10": 3.66, "HSE06-D3(BJ)": 3.21, "rev-vdW-DF2": 2.78, "RPBE": 1.64, "ωB97M-V": 3.48}, {"member": "hfac", "note": "[surface] + Hhfac → [vacancy] + GaF₂(hfac) + HF. In r²SCAN+rVV10 the vacancy can heal by 1.1 eV.", "r²SCAN+rVV10": 3.9, "HSE06-D3(BJ)": 3.41, "rev-vdW-DF2": 3.05, "RPBE": 1.78, "ωB97M-V": 3.71}, {"member": "tfac", "note": "[surface] + Htfac → [vacancy] + GaF₂(tfac) + HF. In r²SCAN+rVV10 the vacancy can heal by 1.1 eV.", "r²SCAN+rVV10": 3.82, "HSE06-D3(BJ)": 3.32, "rev-vdW-DF2": 2.98, "RPBE": 1.71, "ωB97M-V": 3.59}], "agreement": {"margin": 0.03, "all methods but RPBE": {"on_each_member's_sign": {"agree": 20, "disagree": 0}, "on_each_pair's_order": {"agree": 177, "disagree": 3, "too_close_to_tell": 10}}, "all methods": {"on_each_member's_sign": {"agree": 20, "disagree": 0}, "on_each_pair's_order": {"agree": 167, "disagree": 11, "too_close_to_tell": 12}}, "HSE06-D3(BJ) against r²SCAN+rVV10": {"on_each_member's_sign": {"agree": 20, "disagree": 0}, "on_each_pair's_order": {"agree": 179, "disagree": 2, "too_close_to_tell": 9}, "mean_difference": -0.549, "mean_absolute_difference_as_percent_of_the_mean_size": 12.3, "mean_absolute_difference_in_changes_between_members_as_percent_of_their_mean_size": 9.4}, "rev-vdW-DF2 against r²SCAN+rVV10": {"on_each_member's_sign": {"agree": 20, "disagree": 0}, "on_each_pair's_order": {"agree": 181, "disagree": 1, "too_close_to_tell": 8}, "mean_difference": -0.988, "mean_absolute_difference_as_percent_of_the_mean_size": 22.2, "mean_absolute_difference_in_changes_between_members_as_percent_of_their_mean_size": 15.8}, "ωB97M-V against r²SCAN+rVV10": {"on_each_member's_sign": {"agree": 20, "disagree": 0}, "on_each_pair's_order": {"agree": 179, "disagree": 0, "too_close_to_tell": 11}, "mean_difference": -0.221, "mean_absolute_difference_as_percent_of_the_mean_size": 5.0, "mean_absolute_difference_in_changes_between_members_as_percent_of_their_mean_size": 5.7}, "RPBE against r²SCAN+rVV10": {"on_each_member's_sign": {"agree": 20, "disagree": 0}, "on_each_pair's_order": {"agree": 169, "disagree": 10, "too_close_to_tell": 11}, "mean_difference": -2.34, "mean_absolute_difference_as_percent_of_the_mean_size": 52.6, "mean_absolute_difference_in_changes_between_members_as_percent_of_their_mean_size": 28.5}}}, {"quantity": "the energy of the whole removal from the bulk crystal, in eV", "methods_and_checks": ["A model of a step in thermal atomic layer etching. Materials and reagents are varied systematically, so this pair needn't be a known or workable etch. Each value is the energy of its equation's right side less the left, so a large positive one is a very unfavourable step. What isn't in square brackets is a gas. Each gas is the one written molecule, though some would condense or form dimers, as those of Al and Ga do strongly. Plane-wave PAW DFT, with no zero-point terms. Learned potentials proposed the structures, r²SCAN+rVV10 converged them, and any other method is a single point on those. RPBE has no dispersion term, so can put a state that dispersion binds, as it does a large adsorbed molecule, far too high. This sort missed our check against the temperatures at which chlorosilanes and TiCl₄ begin to etch fluoride powders, which tests only an order. Over 17 cases, the energy of an atom's whole removal from one flat face in r²SCAN+rVV10 put 28 of 38 like pairs (74%) in the measured order, where the mark was 75% and chance gives 50%. Those cases rest on seven slabs, and no other ligand or sort of surface was tested. With two or more ligands on the atom, one search alone can miss a far lower form. "], "members": [{"member": "Br", "note": "[Ga's share of the crystal] + HBr → GaF₂Br + HF.", "r²SCAN+rVV10": 2.36, "HSE06-D3(BJ)": 1.9, "rev-vdW-DF2": 1.66, "RPBE": 0.59, "ωB97M-V": 2.18}, {"member": "CF₃COO", "note": "[Ga's share of the crystal] + CF₃COOH → GaF₂(CF₃COO) + HF.", "r²SCAN+rVV10": 2.58, "HSE06-D3(BJ)": 2.22, "rev-vdW-DF2": 1.95, "RPBE": 0.99, "ωB97M-V": 2.44}, {"member": "CH₃", "note": "[Ga's share of the crystal] + CH₄ → GaF₂(CH₃) + HF.", "r²SCAN+rVV10": 3.48, "HSE06-D3(BJ)": 2.98, "rev-vdW-DF2": 2.68, "RPBE": 1.63, "ωB97M-V": 3.23}, {"member": "Cl", "note": "[Ga's share of the crystal] + HCl → GaF₂Cl + HF.", "r²SCAN+rVV10": 2.51, "HSE06-D3(BJ)": 2.06, "rev-vdW-DF2": 1.81, "RPBE": 0.74, "ωB97M-V": 2.32}, {"member": "C₂H₅", "note": "[Ga's share of the crystal] + C₂H₆ → GaF₂(C₂H₅) + HF.", "r²SCAN+rVV10": 3.52, "HSE06-D3(BJ)": 3.03, "rev-vdW-DF2": 2.71, "RPBE": 1.69, "ωB97M-V": 3.29}, {"member": "H", "note": "[Ga's share of the crystal] + H₂ → GaHF₂ + HF.", "r²SCAN+rVV10": 3.24, "HSE06-D3(BJ)": 2.72, "rev-vdW-DF2": 2.47, "RPBE": 1.36, "ωB97M-V": 2.97}, {"member": "HCOO", "note": "[Ga's share of the crystal] + HCOOH → GaF₂(HCOO) + HF.", "r²SCAN+rVV10": 2.46, "HSE06-D3(BJ)": 2.1, "rev-vdW-DF2": 1.83, "RPBE": 0.88, "ωB97M-V": 2.31}, {"member": "I", "note": "[Ga's share of the crystal] + HI → GaF₂I + HF.", "r²SCAN+rVV10": 2.28, "HSE06-D3(BJ)": 1.81, "rev-vdW-DF2": 1.58, "RPBE": 0.5, "ωB97M-V": 2.11}, {"member": "Me₂amd", "note": "[Ga's share of the crystal] + H(Me₂amd) → GaF₂(Me₂amd) + HF.", "r²SCAN+rVV10": 2.19, "HSE06-D3(BJ)": 1.76, "rev-vdW-DF2": 1.54, "RPBE": 0.63, "ωB97M-V": 2.03}, {"member": "NH₂", "note": "[Ga's share of the crystal] + NH₃ → GaF₂(NH₂) + HF.", "r²SCAN+rVV10": 3.19, "HSE06-D3(BJ)": 2.73, "rev-vdW-DF2": 2.44, "RPBE": 1.42, "ωB97M-V": 2.97}, {"member": "NMe₂", "note": "[Ga's share of the crystal] + HNMe₂ → GaF₂(NMe₂) + HF.", "r²SCAN+rVV10": 3.16, "HSE06-D3(BJ)": 2.72, "rev-vdW-DF2": 2.4, "RPBE": 1.46, "ωB97M-V": 2.96}, {"member": "OCH₃", "note": "[Ga's share of the crystal] + CH₃OH → GaF₂(OCH₃) + HF.", "r²SCAN+rVV10": 3.13, "HSE06-D3(BJ)": 2.73, "rev-vdW-DF2": 2.39, "RPBE": 1.39, "ωB97M-V": 2.96}, {"member": "OH", "note": "[Ga's share of the crystal] + H₂O → GaF₂(OH) + HF.", "r²SCAN+rVV10": 3.1, "HSE06-D3(BJ)": 2.68, "rev-vdW-DF2": 2.36, "RPBE": 1.32, "ωB97M-V": 2.91}, {"member": "OiPr", "note": "[Ga's share of the crystal] + iPrOH → GaF₂(OiPr) + HF.", "r²SCAN+rVV10": 3.04, "HSE06-D3(BJ)": 2.66, "rev-vdW-DF2": 2.32, "RPBE": 1.38, "ωB97M-V": 2.88}, {"member": "SCH₃", "note": "[Ga's share of the crystal] + CH₃SH → GaF₂(SCH₃) + HF.", "r²SCAN+rVV10": 2.62, "HSE06-D3(BJ)": 2.18, "rev-vdW-DF2": 1.89, "RPBE": 0.86, "ωB97M-V": 2.47}, {"member": "acac", "note": "[Ga's share of the crystal] + Hacac → GaF₂(acac) + HF.", "r²SCAN+rVV10": 1.83, "HSE06-D3(BJ)": 1.46, "rev-vdW-DF2": 1.3, "RPBE": 0.41, "ωB97M-V": 1.64}, {"member": "acnac", "note": "[Ga's share of the crystal] + Hacnac → GaF₂(acnac) + HF.", "r²SCAN+rVV10": 1.77, "HSE06-D3(BJ)": 1.38, "rev-vdW-DF2": 1.22, "RPBE": 0.35, "ωB97M-V": 1.59}, {"member": "dmae", "note": "[Ga's share of the crystal] + Hdmae → GaF₂(dmae) + HF.", "r²SCAN+rVV10": 1.83, "HSE06-D3(BJ)": 1.51, "rev-vdW-DF2": 1.26, "RPBE": 0.5, "ωB97M-V": 1.69}, {"member": "hfac", "note": "[Ga's share of the crystal] + Hhfac → GaF₂(hfac) + HF.", "r²SCAN+rVV10": 2.07, "HSE06-D3(BJ)": 1.71, "RPBE": 0.64, "ωB97M-V": 1.92}, {"member": "tfac", "note": "[Ga's share of the crystal] + Htfac → GaF₂(tfac) + HF.", "r²SCAN+rVV10": 1.99, "HSE06-D3(BJ)": 1.62, "rev-vdW-DF2": 1.46, "RPBE": 0.57, "ωB97M-V": 1.8}]}]}